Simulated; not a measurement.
{"series": "Permittivity and gap: rutile TiO₂ with 1 Bi for Ti in 16 formula units, made neutral, in the lowest arrangement found, stress-free", "what_changes": "what makes it neutral", "about": "These values are gathered from the members' own records, and the series may have further members that aren't given here. A pair of members is compared in the methods that have both. The methods disagree on it if two put it in opposite orders, each by more than any stated margin, and it's otherwise too close to tell if one is within that margin. Signs are counted likewise. A percentage is null where the mean size is within the margin. Agreement between methods doesn't show that they're right.", "quantities": [{"quantity": "1000 over the mean static permittivity", "methods_and_checks": ["DFT in VASP at 0 K, in small ordered cells, from structures that the learned potential PET-MAD proposed. Each functional has its own relaxations. A ferroelectric cell's permittivity is that of one frozen domain. So a dopant or strain that makes it more polar can lower it here, and yet raise it at room temperature, by bringing the Curie point nearer. No such permittivity has a check against measurements. Of the checks against measurements that bear on such cells, r²SCAN+rVV10 passed 1 and missed 3, as the members' records say. It missed the check of changes with doping and alloying. A doped cell is one arrangement in one shape of cell, either of which can decide the sign of a change. Undoped rutile TiO₂ is much too soft here. Its permittivity in r²SCAN+rVV10 is about 270 along a and 440 along c, against a measured 90 and 167 at room temperature, and 115 and 251 at 4 K (Samara and Peercy). So it probably turns polar too readily with strain or dopants. In PBEsol even the stress-free crystal distorts, by its vibration at (½, ½, ¼), which the real one doesn't."], "agreement": {"margin": 0.3, "all methods": {"on_each_pair's_order": {"agree": 0, "disagree": 1, "too_close_to_tell": 2}}}}, {"quantity": "the permittivity between fields of ±1 MV/cm along the most polarisable axis", "methods_and_checks": ["DFT in VASP at 0 K, in small ordered cells, from structures that the learned potential PET-MAD proposed. Each functional has its own relaxations. Of the checks against measurements that bear on such cells, r²SCAN+rVV10 passed none and missed 1, as the members' records say. A doped cell is one arrangement in one shape of cell, either of which can decide the sign of a change."], "agreement": {"margin": 8.7, "all methods": {"on_each_pair's_order": {"agree": 2, "disagree": 1}}}}, {"quantity": "the gap, in eV", "methods_and_checks": ["DFT in VASP at 0 K, in small ordered cells, from structures that the learned potential PET-MAD proposed. Each functional has its own relaxations, but for the hybrids and any G₀W₀, which are on the r²SCAN+rVV10 structures. Of the checks against measurements that bear on such cells, HSE06 passed 1 and missed none, as the members' records say. A doped cell is one arrangement in one shape of cell, either of which can decide the sign of a change."], "agreement": {"margin": 0.02, "all methods": {"on_each_pair's_order": {"agree": 3, "disagree": 0}}}}]}